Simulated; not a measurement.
{"subject": "Segregation of C as an interstitial to the Σ3 (112)[1-10] symmetric tilt boundary of Al3Sc (L12)", "series": ["Guests as interstitials at the Σ3 (112)[1-10] symmetric tilt boundary of Al3Sc (L12), in which the guest changes", "C as an interstitial at the grain boundaries of Al3Sc (L12), in which the boundary changes"], "method": "Plane-wave PAW r²SCAN, at a cutoff of 390 eV, with no spin–orbit coupling, zero-point energy or entropy. The periodic cell has 240 sites and one guest for every 1.64 nm² of the boundary, 13.6 Å from its images. Its size is fixed, and its second boundary, whose atoms are held, is 12.8 Å away. The learned potential PET-MAD proposed forms at the boundary from 66 starts. r²SCAN relaxed 6 of those forms, mostly the likeliest to be lowest. The perfect crystal, in a cell of 108 sites, was searched likewise. Throughout, the perfect crystal included, the guest is an added atom. It may prefer another sort of site, which isn't compared here. A guest beside a vacancy wasn't tried, and a large one may lie lower there. Relaxations ran to 0.015 eV/Å, looser than the program's default, on 2 k-points with a Gaussian smearing of 0.25 eV. Each energy is a single point on 15 k-points, at a smearing of 0.15 eV, with a search for lower electronic states, extrapolated to no smearing. In those the program solves a few k-points and interpolates to the rest, which isn't its default, and the search's trials take a coarser mesh. The other cells' meshes are about as dense. The other methods are such single points on r²SCAN's lowest structures, scaled to their own volume of Al3Sc: PBEsol (390 eV, lengths × 0.9961) and RPBE (390 eV, lengths × 1.0128). Neighbours are an element's atoms up to 1.25 times as far as its nearest. A Bader charge is left out where the program warned that the basins are ill-defined. A segregation energy is a form's energy less that of the guest's lowest form in the perfect crystal, so a negative one means that the boundary binds it. Whether the guest would dissolve or precipitate isn't tested.", "known_errors": "In our tests on 6 cases in conducting compounds, twice the area moved the lowest segregation energy by 0.03 eV on average (3% of the mean size, and at most 0.05 eV), and the change in the work of separation by 0.02 eV on average (2% of the mean size, and at most 0.03 eV). Harder searches on other potentials found a form over 0.05 eV lower, in the bulk or at the boundary, in 1 of 20 random cases, and on the faces in 1 of 20. The wider cells were of NiAl, RuAl and TiN, the searches were in those, ZrN and TaN, and neither had a silicide or an antisite. An added guest in a conducting compound has many forms. ", "lab_check": "Too few measurements could be compared to pass or fail our segregation energies in conducting compounds. Against the only one, a loosely measured free energy in NiAl, r²SCAN bound the guest too strongly, by 438% of the measured size.", "clean_boundary": {"method": "r²SCAN", "crystal": "L12", "sigma": 3, "disorientation_deg": 60.0, "energy_J_m2": 0.94, "excess_volume_A": 0.29, "roomiest_hole_radius_A": 2.17, "roomiest_hole_radius_in_the_bulk_A": 2.04, "repeat_in_coincidence_cells": 2, "found_by": "A search of 9,263 trials on interatomic potentials, ranked by the learned PET-MAD, varied the grains' slide, the boundary's number of atoms and its repeat, at the crystal's composition. r²SCAN relaxed the lowest candidates, and this is the lowest of those that ended soundly, or the simplest that ties with it. Another form lies within 3% of its energy."}, "in_the_perfect_crystal": [{"form": "interstitial", "r²SCAN": {"nearest_site_of_the_clean_cell_A": 2.04, "guest_to_neighbours_A": {"Al": [2.03, 2.03, 2.03, 2.03], "Sc": [2.17, 2.17]}, "guest_Voronoi_volume_A3": 8.9, "largest_move_of_the_host_A": 0.13, "guest_Bader_charge_e": -3.26}}], "at_the_boundary": [{"form": "interstitial, 1.8 Å from the plane", "such_places_per_nm2": 2.44, "r²SCAN": {"nearest_site_of_the_clean_cell_A": 1.93, "guest_to_neighbours_A": {"Al": [1.98, 1.98, 2.06], "Sc": [2.18, 2.23, 2.35]}, "guest_Voronoi_volume_A3": 9.9, "largest_move_of_the_host_A": 0.14, "segregation_energy_eV": -0.79}}, {"form": "interstitial, 0.9 Å from the plane", "such_places_per_nm2": 2.44, "r²SCAN": {"nearest_site_of_the_clean_cell_A": 1.83, "guest_to_neighbours_A": {"Al": [1.95, 1.95, 2.07], "Sc": [2.17, 2.24, 2.47]}, "guest_Voronoi_volume_A3": 10.0, "largest_move_of_the_host_A": 0.19, "guest_Bader_charge_e": -3.01, "segregation_energy_eV": -0.62}}, {"form": "interstitial, 1.6 Å from the plane", "such_places_per_nm2": 1.22, "r²SCAN": {"nearest_site_of_the_clean_cell_A": 1.98, "guest_to_neighbours_A": {"Al": [2.05, 2.05, 2.07, 2.07], "Sc": [2.17, 2.22]}, "guest_Voronoi_volume_A3": 9.4, "largest_move_of_the_host_A": 0.21, "guest_Bader_charge_e": -3.24, "segregation_energy_eV": -0.56}}, {"form": "interstitial, 2.5 Å from the plane", "such_places_per_nm2": 2.44, "r²SCAN": {"nearest_site_of_the_clean_cell_A": 1.99, "guest_to_neighbours_A": {"Al": [2.02, 2.03, 2.05, 2.05], "Sc": [2.2, 2.23]}, "guest_Voronoi_volume_A3": 9.2, "largest_move_of_the_host_A": 0.16, "guest_Bader_charge_e": -3.25, "segregation_energy_eV": -0.51}}, {"form": "interstitial, 0.8 Å from the plane", "such_places_per_nm2": 2.44, "r²SCAN": {"nearest_site_of_the_clean_cell_A": 1.74, "guest_to_neighbours_A": {"Al": [1.99, 1.99, 2.09, 2.09], "Sc": [2.38, 2.38]}, "guest_Voronoi_volume_A3": 10.3, "largest_move_of_the_host_A": 0.39, "guest_Bader_charge_e": -3.14, "segregation_energy_eV": -0.38}}, {"form": "interstitial, 1.4 Å from the plane", "such_places_per_nm2": 1.22, "r²SCAN": {"nearest_site_of_the_clean_cell_A": 1.93, "guest_to_neighbours_A": {"Al": [2.04, 2.05, 2.07, 2.07, 2.12], "Sc": [2.39]}, "guest_Voronoi_volume_A3": 9.7, "largest_move_of_the_host_A": 0.25, "guest_Bader_charge_e": -3.37, "segregation_energy_eV": -0.34}}], "lowest_form": {"segregation_energy_eV": {"r²SCAN": -0.79, "PBEsol": -0.71, "RPBE": -0.68}, "agreement": "The methods agree on the sign. In r²SCAN, PBEsol and RPBE the boundary binds the guest. They span 0.11 eV, or 14% of the largest."}, "cohesion": {"method": "The cell is parted at the weakest cut that was found for the clean boundary (others may be as weak) by 13 Å of vacuum, with a dipole correction, and relaxed. The change in the work of separation is the guest's energy on the faces less that in its lowest form at the boundary (Rice and Wang's measure), so a positive one strengthens it and a negative one embrittles it. This is ideal brittle parting, with no plasticity, and it matters only as far as the guest gathers there. r²SCAN relaxed 3 of the potential's forms on the faces.", "lab_check": "Too few measurements could be compared to pass or fail our changes to cohesion in conducting compounds. r²SCAN had the right sign for 0 of 2 guests that mechanical tests find to strengthen NiAl's boundaries, or for 2 of 2 with the guest left where the cut finds it. No other compound was checked.", "doubts": ["Some of these results are doubtful; see the notes after them."], "with_the_guest_in_its_lowest_form_on_or_just_under_either_face": {"form": "added, 2.2 Å beneath the outermost plane of a face that ends in Al", "r²SCAN": {"guest_to_neighbours_A": {"Al": [2.04, 2.04, 2.05], "Sc": [2.19, 2.23, 2.23]}, "guest_Voronoi_volume_A3": 9.7, "largest_move_of_the_host_A": 0.24, "guest_Bader_charge_e": -3.08, "change_in_work_function_eV": 0.0, "segregation_energy_eV": -1.07}, "change_in_work_of_separation_eV_per_guest": {"r²SCAN": -0.28, "PBEsol": -0.32, "RPBE": -0.26}, "at_this_coverage": {"r²SCAN": {"J_m2": -0.03, "percent_of_the_clean_work": -1.1}}, "agreement": "The methods agree on the sign. In r²SCAN, PBEsol and RPBE it lowers the work of separation of the boundary. They span 0.06 eV, or 19% of the largest."}, "with_the_guest_left_where_that_cut_finds_it": "the same form", "notes_on_the_results": {"doubts": ["In r²SCAN, on the faces, the cell without the guest is magnetic, which may be an artefact."]}}, "structure": {"about": "The lowest form at the boundary, relaxed in r²SCAN, in Å, from the guest outwards. The boundary is normal to z.", "cell": [[11.559, 7.078, 0.0], [-11.559, 7.078, 0.0], [0.0, 0.0, 25.61]], "atoms": "C 0.00 0.00 0.00; Al -0.10 1.17 1.60; Al 0.02 -1.42 -1.39; Al 1.42 -1.17 0.93; Sc 1.54 1.16 -1.01; Sc -1.52 -1.29 1.00; Sc -1.43 1.03 -1.56; Al -0.07 3.47 0.03; Al 2.96 -1.28 -1.47; Al 2.89 1.17 1.69; Al -2.97 1.13 1.67; Al -3.02 -1.38 -1.38; Al -0.05 -1.28 3.46; Al -0.11 -3.72 0.02; Al -1.49 -1.38 -3.62; Al 0.07 3.28 -2.68; Sc 1.41 -1.48 -3.75; Al 0.02 0.95 -4.20; Al -2.85 3.37 0.05; Sc 1.40 3.46 2.55; Al -1.50 3.45 2.54; Al 1.40 1.08 4.18; Al 2.92 3.50 0.07; Sc 4.29 -1.20 0.98; Sc -1.49 1.09 4.18; Al 2.87 -3.59 0.04; Sc 1.38 -3.59 2.55; Al 4.35 1.25 -0.93; Al 2.84 -1.24 3.44; Sc -4.44 1.12 -0.92; Al -4.41 -1.22 0.96; Al 0.11 -3.84 -2.70; Al -2.88 -3.70 0.03; Al -1.49 -3.65 2.57; Al -2.95 -1.27 3.46; Al 2.89 0.91 -4.13; Al 2.90 3.26 -2.70; Al -3.03 3.27 -2.67; Al -2.96 0.95 -4.21; Al 2.89 -3.85 -2.69; Al -3.05 -3.79 -2.69; Al 4.32 -1.50 -3.72; Al 0.00 5.74 -1.39; Sc -4.38 -1.47 -3.76; Al 5.70 -1.28 -1.45; Sc -1.49 5.82 0.99; Al 4.30 3.47 2.57; Al 1.41 5.86 0.95; Al 5.75 1.15 1.68; Sc 4.30 1.12 4.21; Al -0.05 3.45 5.06; Al 4.27 -3.60 2.55; Sc -4.39 3.48 2.57; Al -0.06 -5.95 1.63; Al -4.38 1.10 4.20; Al -5.84 1.16 1.68; Al -5.88 -1.27 -1.44; Sc 1.48 -5.96 -0.93; Sc -4.36 -3.61 2.57; Al -0.05 -3.62 5.08; Sc 1.41 -1.26 5.97; Al -1.49 -1.27 5.96; Al 1.42 3.20 -5.22; Al -0.04 -1.49 -6.11; Sc -1.48 3.24 -5.20; Sc -1.48 -5.99 -1.68; Sc -1.47 -3.83 -5.18; Al 1.43 -3.87 -5.23; Al 5.72 3.49 0.07; Al -0.04 5.81 3.43; Al 2.84 3.47 5.06; Al -0.05 1.10 6.68; Al 5.73 -1.25 3.44; Al -2.93 3.46 5.08; Al -5.86 3.48 0.07; Al 2.84 -3.60 5.06; Al -5.83 -1.26 3.44; Sc 1.41 5.60 -3.76; Al -2.93 -3.62 5.08; Al -1.48 5.68 -3.66; Al 2.85 -1.52 -6.13; Al -2.91 -1.50 -6.12; Sc 1.42 0.87 -6.84; Al -1.48 0.88 -6.85; Al 5.73 3.24 -2.69; Al 5.73 0.92 -4.12; Al -5.82 3.24 -2.68; Al -5.83 0.92 -4.11; Sc 7.14 1.12 -0.94; Al 7.17 -1.22 0.95; Al 2.84 1.13 6.68; Al -2.92 1.11 6.69; Al -7.26 1.23 -0.93; Al 1.39 -5.98 4.19; Sc -7.27 -1.21 0.98; Al 4.29 -1.24 5.96; Al 0.02 -6.14 -4.24; Sc -1.49 -5.99 4.19; Al -4.37 3.21 -5.21; Sc 4.30 3.21 -5.27; Sc -4.39 -1.26 5.98; Sc 4.31 -3.87 -5.26; Al -4.38 -3.87 -5.22; Al 4.30 0.85 -6.85; Sc -4.37 0.87 -6.83; Sc 7.21 -1.47 -3.75; Al -0.04 5.58 -6.12; Al -7.26 -1.49 -3.71; Al -0.04 3.22 -7.73; Al 7.19 1.10 4.20; Al 5.75 3.48 5.07; Sc 1.40 5.81 5.97; Al -1.49 5.81 5.95; Al 1.42 3.47 7.59; Al -5.82 3.48 5.07; Sc -7.27 1.12 4.21; Sc -1.48 3.44 7.61; Al 1.41 -3.61 7.59; Al 5.76 -1.52 -6.13; Sc -1.49 -3.63 7.62; Al -5.81 -1.52 -6.13; Al -0.04 -3.85 -7.73; Al 0.01 -1.35 8.58; Al 8.60 -1.38 -1.38; Al 1.40 -1.49 -8.61; Al 2.85 3.21 -7.74; Al -8.65 -1.27 -1.44; Al -2.92 3.22 -7.73; Sc -1.48 -1.48 -8.62; Al 8.65 1.13 1.63; Al 5.74 1.13 6.68; Al -5.82 1.13 6.68; Al -8.72 1.16 1.68; Al -0.06 -5.97 6.69; Al 2.85 -3.87 -7.74; Al -2.91 -3.85 -7.73; Al -2.98 -1.35 8.59; Sc 1.40 1.07 9.06; Al 2.87 -1.32 8.69; Al -1.49 1.00 9.15; Sc 4.29 3.48 7.54; Al 8.62 -1.27 3.43; Sc 4.29 -3.60 7.55; Al -0.04 0.88 -9.38; Sc 7.18 -1.26 5.98; Al -4.39 3.47 7.59; Al -8.72 -1.26 3.43; Al -7.27 -1.24 5.96; Al -4.39 -3.61 7.60; Al 8.59 0.95 -4.23; Al -8.68 0.91 -4.13; Sc 4.30 -1.50 -8.60; Al -4.36 -1.49 -8.61; Al 2.85 0.87 -9.37; Al -2.92 0.88 -9.37; Sc 7.19 0.87 -6.84; Al -7.26 0.85 -6.85; Sc -4.37 1.07 9.06; Al 4.29 1.10 9.10; Al 5.75 3.21 -7.74; Al -5.81 3.21 -7.74; Al 0.01 5.73 8.58; Al 1.40 5.59 -8.61; Sc -1.48 5.60 -8.62; Al 5.71 -1.32 8.69; Al -5.85 -1.32 8.69; Al 0.08 3.39 10.12; Al 8.65 -1.50 -6.12; Al -8.71 -1.52 -6.13; Al 0.08 -3.68 10.12; Sc 1.40 3.23 -10.24; Al -1.48 3.24 -10.25; Sc 1.40 -6.01 9.06; Al 8.64 1.10 6.69; Al 5.75 0.87 -9.37; Sc 1.40 -3.85 -10.24; Al -1.48 -3.83 -10.25; Al -8.72 1.13 6.68; Al -5.81 0.87 -9.37; Al 2.87 3.44 10.12; Al -1.49 -6.08 9.15; Al -3.05 3.39 10.12; Al 2.87 -3.64 10.12; Al -3.05 -3.69 10.12; Al -0.04 -6.20 -9.38; Al -0.06 -1.52 -11.19; Al 7.20 -1.49 -8.61; Sc -1.49 -1.49 11.14; Sc -7.26 -1.50 -8.60; Al 0.00 0.97 11.43; Al 4.30 3.22 -10.24; Al 2.85 -1.54 -11.13; Sc -4.37 3.23 -10.24; Sc 7.19 1.07 9.06; Al -2.91 -1.52 -11.19; Al -7.27 1.10 9.10; Al 4.30 -3.86 -10.24; Al 2.91 0.88 11.37; Sc -4.36 -3.85 -10.24; Al -2.97 0.96 11.43; Sc -1.48 0.88 -11.82; Al 1.42 0.83 -11.85; Sc 1.47 -1.52 11.87; Al 5.72 3.44 10.12; Al -5.84 3.44 10.12; Al 8.58 -1.35 8.58; Al 10.08 0.88 -6.85; Sc -10.14 0.86 -6.84; Al -8.69 -1.32 8.69; Al -0.06 5.56 -11.19; Sc -1.49 5.59 11.14; Sc 4.30 0.83 -11.82; Al 5.74 -1.54 -11.13; Al -5.82 -1.54 -11.13; Al -4.38 0.83 -11.85; Al 4.29 -1.62 11.88; Al 5.68 0.88 11.37; Sc -4.44 -1.52 11.87; Al 8.64 0.88 -9.38; Al -8.70 0.87 -9.37; Al -5.88 0.88 11.37; Al 0.00 -6.11 11.43; Sc 1.47 5.55 11.87; Al -0.10 3.29 -12.77; Al -0.10 -3.79 -12.77; Al 2.89 3.21 -12.74; Al -2.88 3.29 -12.77; Al 2.89 -3.87 -12.74; Al -2.88 -3.79 -12.77; Al 7.18 0.83 -11.85; Sc -7.26 0.83 -11.82; Sc 7.12 -1.52 11.87; Al -7.27 -1.62 11.88; Al -8.71 -1.54 -11.13; Al 8.65 -1.52 -11.19; Al -8.65 0.88 11.37; Al 5.70 3.21 -12.74; Al 8.59 0.97 11.43; Al -5.86 3.21 -12.74; Sc 10.08 0.88 -11.82; Al -10.14 0.83 -11.86"}, "run_times": ["relaxations with the learned potential PET-MAD, which propose the guest's sites, 3 runs (108 to 240 atoms): 180 to 559 s each on 16 vCPUs (AMD EPYC).", "r²SCAN relaxation, 10 runs (108 to 241 atoms): 45 to 263 s each on 8 vCPUs (AMD EPYC).", "r²SCAN single point, with a search for lower electronic states, in the DFT code, 2 runs (108 to 109 atoms): 245 to 312 s each on 8 vCPUs (AMD EPYC).", "PBEsol stresses of the perfect crystal, for its lattice, in the DFT code (4 atoms): 5 s on 16 vCPUs (AMD EPYC).", "PBEsol single point, with a search for lower electronic states, in the DFT code, 2 runs (108 to 109 atoms): 105 to 123 s each on 8 vCPUs (AMD EPYC).", "RPBE stresses of the perfect crystal, for its lattice, in the DFT code (4 atoms): 5 s on 16 vCPUs (AMD EPYC).", "RPBE single point, with a search for lower electronic states, in the DFT code, 2 runs (108 to 109 atoms): 108 to 111 s each on 8 vCPUs (AMD EPYC).", "r²SCAN single point, with a search for lower electronic states, in the DFT code, 4 runs (240 to 241 atoms): 41 to 118 s each on one H200.", "r²SCAN single point, with a search for lower electronic states, in the DFT code, 5 runs (241 atoms): 1,203 to 1,537 s each on 16 vCPUs (AMD EPYC, Intel Xeon).", "r²SCAN single point, with a search for lower electronic states, in the DFT code, in which at least one calculation stopped for want of memory (241 atoms): 1,115 s on 16 vCPUs (AMD EPYC).", "PBEsol single point, with a search for lower electronic states, in the DFT code, 4 runs (240 to 241 atoms): 30 to 50 s each on one H200.", "RPBE single point, with a search for lower electronic states, in the DFT code, 4 runs (240 to 241 atoms): 28 to 57 s each on one H200.", "r²SCAN relaxation (240 atoms): 1,379 s on 16 vCPUs (AMD EPYC).", "r²SCAN relaxation, 4 runs (240 to 241 atoms): 25 to 35 s each on one H200."]}